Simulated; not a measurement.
{"formula": "C39H31NO4S", "space_group": "P1", "property": "relaxed structure and formation energy", "method": {"name": "r²SCAN+rVV10", "program": "dft", "known_error": "On molecular and organic crystals with hydrogen in our tests, none with a Hubbard U, it put 14 formation energies 0.1 eV per atom below their measured enthalpies, and made volumes 5% too small, on average. Its competing phases and elements may have used any of our builds. Put on one zero, their energies agreed within 0.13 meV per atom in nine of ten, but about one magnetic run in fifty ended in another state."}, "notes": ["The hull is built from a list of measured and predicted phases of these elements, in the same method. Most of those were relaxed by a learned potential and then loosely by DFT, which in a few left the potential's cell as it was.", "The formation energy leaves out zero-point energy, which matters with so much hydrogen.", "The cohesive energy is relative to free atoms, and not to free molecules.", "An organic compound can lie far above the hull and still keep, since its bonds change only over high barriers.", "The groups are judged by their atoms' distances, and leave out bonds to metals.", "A label such as C1 counts that element's sites, in the structure's order.", "The formation energy is relative to graphite, H₂ molecules, O₂ molecules, N₂ molecules and orthorhombic S₈.", "Our list of phases has no other structure of this formula, so none was compared.", "In a crystal of molecules, the gap in r²SCAN+rVV10 was typically 35 to 45% narrower than by G₀W₀ in our tests."], "values": {"formation_energy_eV_per_atom": -0.068, "energy_above_hull_meV_per_atom": 208, "cohesive_energy_eV_per_atom": 5.23, "band_gap_eV": 2.6, "gap_is_direct": true, "least_direct_gap_eV": 2.6, "density_g_per_cm3": 1.37, "volume_Å3_per_atom": 9.76, "magnetic_order": "none", "covalent_groups_of_non_metals_per_formula_unit": {"C39H31NO4S": 1}, "dimensions_of_bonding": 0, "is_polar": true, "nearest_neighbours_Å": {"C–H": 1.08, "C–O": 1.21, "C–C": 1.34, "O–S": 1.44, "C–N": 1.47}, "neighbours": {"C1": "2 H at 1.09 Å (106° apart), 1 N at 1.47 Å and 1 C at 1.50 Å (N–C–C 112°)", "C2": "2 O at 1.21 and 1.35 Å and 1 C at 1.48 Å", "C3, C5, C11, C17, C19, C38 and C39": "3 C at 1.36 to 1.53 Å", "C4, C6, C9, C10, C13, C15, C16, C18, C20, C21, C23, C24, C25, C26, C27, C28, C29, C30, C31, C32, C33, C34, C35, C36 and C37": "1 H at 1.08 to 1.09 Å and 2 C at 1.34 to 1.50 Å (C–C–C 118 to 126°)", "C7": "1 O at 1.45 Å and 3 C (1 at 1.51, 1 at 1.53 and 1 at 1.55 Å)", "C8": "3 C (1 at 1.39, 1 at 1.40 and 1 at 1.45 Å)", "C12": "1 H at 1.09 Å, 1 N at 1.47 Å and 2 C at 1.52 and 1.55 Å", "C14": "2 C at 1.39 Å (121° apart) and 1 S at 1.76 Å", "C22": "3 H (2 at 1.09 and 1 at 1.10 Å) and 1 C at 1.50 Å", "H1, H2, H3, H4, H5, H6, H7, H8, H9, H10, H11, H12, H13, H14, H15, H16, H17, H18, H19, H20, H21, H22, H23, H24, H25, H26, H27, H28, H29, H30 and H31": "1 C at 1.08 to 1.10 Å", "O1 and O3": "1 S at 1.44 Å", "O2": "2 C at 1.35 and 1.45 Å (119° apart)", "O4": "1 C at 1.21 Å", "N": "2 C at 1.47 Å (123° apart) and 1 S at 1.65 Å", "S": "2 O at 1.44 Å (121° apart), 1 N at 1.65 Å and 1 C at 1.76 Å"}, "lowest_mixture_of_other_formulas": [{"formula": "C", "share_of_atoms": 0.451}, {"formula": "CH4", "space_group": "I-43m", "share_of_atoms": 0.312, "formation_energy_eV_per_atom": -0.258, "structure_is_from": "the Materials Project"}, {"formula": "H2O", "space_group": "R-3", "share_of_atoms": 0.158, "formation_energy_eV_per_atom": -1.067, "structure_is_from": "the Materials Project"}, {"formula": "(NH4)2S", "space_group": "Fm-3m", "share_of_atoms": 0.054, "formation_energy_eV_per_atom": -0.377, "structure_is_from": "OQMD"}, {"formula": "(NH4)2S5", "space_group": "P2_1/c", "share_of_atoms": 0.025, "formation_energy_eV_per_atom": -0.3, "structure_is_from": "the Materials Project"}], "energy_above_that_mixture_meV_per_atom": 208}, "structure": {"cell": {"a": 9.402, "b": 10.062, "c": 10.055, "alpha": 114.54, "beta": 115.58, "gamma": 94.39}, "sites": [["C", "1a", 0, 0, 0], ["C", "1a", 0.0071, 0.9284, 0.5964], ["C", "1a", 0.0258, 0.2177, 0.868], ["C", "1a", 0.0703, 0.5383, 0.4479], ["C", "1a", 0.0547, 0.3381, 0.8434], ["C", "1a", 0.0944, 0.6913, 0.5531], ["C", "1a", 0.1646, 0.1447, 0.8811], ["C", "1a", 0.2022, 0.3497, 0.8292], ["C", "1a", 0.2092, 0.929, 0.338], ["C", "1a", 0.2693, 0.8121, 0.3557], ["C", "1a", 0.2667, 0.2323, 0.844], ["C", "1a", 0.2682, 0.1657, 0.0613], ["C", "1a", 0.2749, 0.4504, 0.7985], ["C", "1a", 0.3159, 0.0559, 0.3684], ["C", "1a", 0.3706, 0.9312, 0.0215], ["C", "1a", 0.3989, 0.209, 0.8208], ["C", "1a", 0.4033, 0.0893, 0.0827], ["C", "1a", 0.4092, 0.4284, 0.7766], ["C", "1a", 0.4348, 0.8208, 0.4055], ["C", "1a", 0.4695, 0.3086, 0.7858], ["C", "1a", 0.4825, 0.0693, 0.4234], ["C", "1a", 0.4968, 0.6906, 0.4161], ["C", "1a", 0.5, 0.8682, 0.0534], ["C", "1a", 0.541, 0.9521, 0.4423], ["C", "1a", 0.568, 0.1823, 0.1775], ["C", "1a", 0.6636, 0.9624, 0.1485], ["C", "1a", 0.6977, 0.1199, 0.211], ["C", "1a", 0.7501, 0.6219, 0.7662], ["C", "1a", 0.793, 0.5411, 0.6461], ["C", "1a", 0.8116, 0.525, 0.23], ["C", "1a", 0.8074, 0.61, 0.9122], ["C", "1a", 0.8378, 0.6791, 0.3327], ["C", "1a", 0.861, 0.0492, 0.9077], ["C", "1a", 0.8792, 0.1531, 0.8603], ["C", "1a", 0.8933, 0.4496, 0.6724], ["C", "1a", 0.9292, 0.4553, 0.2865], ["C", "1a", 0.9059, 0.5169, 0.9378], ["C", "1a", 0.95, 0.4358, 0.8184], ["C", "1a", 0.9793, 0.7624, 0.4947], ["H", "1a", 0.0137, 0.9001, 0.9114], ["H", "1a", 0.0819, 0.9237, 0.3043], ["H", "1a", 0.1607, 0.4828, 0.4899], ["H", "1a", 0.2048, 0.7577, 0.6782], ["H", "1a", 0.1867, 0.7129, 0.3315], ["H", "1a", 0.2249, 0.5413, 0.7874], ["H", "1a", 0.2441, 0.8569, 0.9525], ["H", "1a", 0.3291, 0.2896, 0.1441], ["H", "1a", 0.4293, 0.6266, 0.4472], ["H", "1a", 0.4459, 0.1153, 0.8269], ["H", "1a", 0.4652, 0.502, 0.7471], ["H", "1a", 0.4813, 0.6085, 0.2936], ["H", "1a", 0.4728, 0.7457, 0.0079], ["H", "1a", 0.5649, 0.17, 0.45], ["H", "1a", 0.5716, 0.2924, 0.7641], ["H", "1a", 0.5948, 0.3057, 0.2288], ["H", "1a", 0.629, 0.7326, 0.5103], ["H", "1a", 0.6707, 0.9627, 0.4839], ["H", "1a", 0.6716, 0.6933, 0.7456], ["H", "1a", 0.7013, 0.4596, 0.1046], ["H", "1a", 0.7479, 0.5484, 0.5311], ["H", "1a", 0.7658, 0.9155, 0.1798], ["H", "1a", 0.7498, 0.7366, 0.2901], ["H", "1a", 0.7403, 0.0014, 0.8858], ["H", "1a", 0.7732, 0.1893, 0.8053], ["H", "1a", 0.7738, 0.6719, 0.0061], ["H", "1a", 0.8254, 0.1926, 0.2876], ["H", "1a", 0.9122, 0.3365, 0.2041], ["H", "1a", 0.9258, 0.3857, 0.5784], ["H", "1a", 0.951, 0.5077, 0.0515], ["H", "1a", 0.9695, 0.9631, 0.0748], ["O", "1a", 0.0952, 0.1961, 0.3477], ["O", "1a", 0.107, 0.9808, 0.7643], ["O", "1a", 0.3685, 0.3318, 0.4076], ["O", "1a", 0.9489, 0.0069, 0.5367], ["N", "1a", 0.1585, 0.1251, 0.1171], ["S", "1a", 0.2345, 0.1931, 0.3222]], "relaxed_in": "r²SCAN+rVV10", "before_relaxation": {"source": "a measured one from the Crystallography Open Database", "space_group": "P1", "cell": {"a": 9.463, "b": 10.234, "c": 10.281, "alpha": 114.35, "beta": 116.12, "gamma": 94.34}, "sites": [["C", "1a", 0, 0, 0], ["C", "1a", 0.0001, 0.9249, 0.5985], ["C", "1a", 0.0261, 0.2118, 0.8673], ["C", "1a", 0.0535, 0.5365, 0.4462], ["C", "1a", 0.0559, 0.3294, 0.8435], ["C", "1a", 0.0802, 0.6874, 0.5525], ["C", "1a", 0.1628, 0.1373, 0.8788], ["C", "1a", 0.2026, 0.3385, 0.8275], ["C", "1a", 0.2056, 0.9456, 0.3489], ["C", "1a", 0.2624, 0.8321, 0.3745], ["C", "1a", 0.2646, 0.2222, 0.8411], ["C", "1a", 0.2683, 0.1586, 0.0563], ["C", "1a", 0.2741, 0.4352, 0.795], ["C", "1a", 0.3126, 0.0614, 0.3666], ["C", "1a", 0.3655, 0.925, 0.0187], ["C", "1a", 0.3956, 0.1976, 0.8189], ["C", "1a", 0.4015, 0.0804, 0.0777], ["C", "1a", 0.4067, 0.4114, 0.7726], ["C", "1a", 0.425, 0.8331, 0.4198], ["C", "1a", 0.4657, 0.2944, 0.7831], ["C", "1a", 0.4768, 0.0675, 0.4171], ["C", "1a", 0.4853, 0.7076, 0.4429], ["C", "1a", 0.4926, 0.8608, 0.0498], ["C", "1a", 0.5312, 0.954, 0.4433], ["C", "1a", 0.566, 0.1692, 0.1686], ["C", "1a", 0.6566, 0.9506, 0.1408], ["C", "1a", 0.6937, 0.1054, 0.2008], ["C", "1a", 0.7576, 0.6167, 0.7801], ["C", "1a", 0.7889, 0.5319, 0.6559], ["C", "1a", 0.8015, 0.5305, 0.2326], ["C", "1a", 0.8241, 0.608, 0.9249], ["C", "1a", 0.8286, 0.682, 0.3361], ["C", "1a", 0.8615, 0.0512, 0.9115], ["C", "1a", 0.8795, 0.1507, 0.8623], ["C", "1a", 0.8869, 0.439, 0.677], ["C", "1a", 0.9144, 0.4594, 0.2863], ["C", "1a", 0.9208, 0.5147, 0.9465], ["C", "1a", 0.9531, 0.4292, 0.8226], ["C", "1a", 0.9693, 0.7602, 0.4967], ["H", "1a", 0.0095, 0.914, 0.9162], ["H", "1a", 0.0951, 0.9442, 0.3196], ["H", "1a", 0.1303, 0.4868, 0.4831], ["H", "1a", 0.1741, 0.7402, 0.6629], ["H", "1a", 0.1891, 0.7523, 0.361], ["H", "1a", 0.2337, 0.5158, 0.7882], ["H", "1a", 0.2536, 0.8629, 0.957], ["H", "1a", 0.3292, 0.2692, 0.1322], ["H", "1a", 0.4252, 0.6658, 0.4812], ["H", "1a", 0.437, 0.118, 0.8276], ["H", "1a", 0.4572, 0.4763, 0.7498], ["H", "1a", 0.4656, 0.6279, 0.3364], ["H", "1a", 0.467, 0.755, 0.0085], ["H", "1a", 0.5507, 0.1487, 0.4334], ["H", "1a", 0.5552, 0.2792, 0.7659], ["H", "1a", 0.592, 0.2749, 0.2094], ["H", "1a", 0.6043, 0.7476, 0.5262], ["H", "1a", 0.6434, 0.9584, 0.4781], ["H", "1a", 0.691, 0.6803, 0.7658], ["H", "1a", 0.7047, 0.4757, 0.1244], ["H", "1a", 0.7432, 0.5373, 0.5561], ["H", "1a", 0.7431, 0.9065, 0.162], ["H", "1a", 0.7523, 0.7315, 0.298], ["H", "1a", 0.7545, 0.0104, 0.889], ["H", "1a", 0.7874, 0.1843, 0.8201], ["H", "1a", 0.8034, 0.6664, 0.0103], ["H", "1a", 0.8058, 0.1675, 0.2636], ["H", "1a", 0.8968, 0.3571, 0.2134], ["H", "1a", 0.9088, 0.3822, 0.5921], ["H", "1a", 0.9651, 0.5091, 0.0462], ["H", "1a", 0.9732, 0.9644, 0.065], ["O", "1a", 0.097, 0.2035, 0.3378], ["O", "1a", 0.1019, 0.9754, 0.7639], ["O", "1a", 0.3708, 0.3282, 0.3959], ["O", "1a", 0.9436, 0.0032, 0.5416], ["N", "1a", 0.1599, 0.1221, 0.1132], ["S", "1a", 0.2353, 0.1948, 0.3141]]}}, "measured": ["Measured at 103 K: a = 9.463 Å, b = 10.234 Å, c = 10.281 Å, α = 114.35°, β = 116.12° and γ = 94.34° (Journal of the American Chemical Society, 2012; COD 4118205). The relaxed volume is 4.1% smaller. In the measured cell, the relaxed fractional coordinates put the farthest atom 0.45 Å from its measured place."], "notes_on_the_results": {"notes": ["DFT reaches this structure both by itself and after a learned potential has taken the relaxation's first steps. No distortion of lower symmetry was looked for, except any that an order of spins or orbitals brings, so the crystal may be unstable against one.", "The strongest bonds, judged by their lengths, form separate C₃₉H₃₁O₄NS groups, and the shortest contact between those is H–H at 2.19 Å. Between atoms other than H it is C–O at 3.22 Å.", "No moments survive from a start with parallel spins.", "The band gap is direct, at the zone-boundary point k = (0, 0.5, 0). The valence bands are as high at the zone-boundary point k = (0, 0.5, −0.5), to within 0.01 eV. Here k is in the reciprocal axes of the conventional cell."]}, "run_times": {"relaxation_and_ground_state": ["The learned potential PET-MAD, first guess at the structure, which DFT may not use (76 atoms): 49 s on 4 vCPUs (Intel Xeon).", "r²SCAN+rVV10 single point, 2 runs (76 atoms, 18 k-points, spin-polarised): 31 to 80 s each on 16 vCPUs.", "r²SCAN+rVV10 relaxation, 3 runs (76 atoms): from 42 s (12 k-points, 12 steps) to 92 s (18 k-points, 13 steps) on 16 vCPUs (AMD EPYC), summing to 3.4 min.", "r²SCAN+rVV10 single point with band energies, 2 runs (76 atoms, 3×3×3 k-mesh): 30 s (bands at 14 k-points) and 75 s (bands at 68 k-points) on 16 vCPUs (AMD EPYC).", "Together these used 1.9 vCPU-hours."]}}